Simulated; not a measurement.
{"title": "Co-reactant's ligand exchange, on hydroxylated MgO(111), with 13.1 bridging OH per nm²: first MgCp₂ binds at O–H and loses Cp as CpH; and in this step H₂O replaces the grafted group's Cp with OH, releasing CpH", "sort": "co-reactant's ligand exchange", "process": "Steps of this sort occur in a co-reactant's half-cycle of atomic layer deposition. These molecules and this surface are one of many combinations that were calculated for comparison, and need not be a working process.", "equation": "O–Mg(C₅H₅)* + H₂O → O–Mg(OH)* + CpH", "notation": "A star marks what is bound to the surface. The atoms before a grafted atom count the surface's hydrogens that its ligands have taken, and it may be bonded to more. Cp is cyclopentadienyl.", "surface": "hydroxylated MgO(111), with 13.1 bridging OH per nm², carrying the product of O–H* + MgCp₂ → O–Mg(C₅H₅)* + CpH. Its Mg atom is bonded to one O and two OH of the face's own", "molecules": ["MgCp₂, bis(cyclopentadienyl)magnesium", "H₂O, water", "CpH, cyclopentadiene"], "series": [{"series": "on several surfaces: first MgCp₂ binds at X–H and loses Cp as CpH; and in this step H₂O replaces the grafted group's Cp with OH, releasing CpH", "what_changes": "the surface", "here": "hydroxylated MgO(111), with 13.1 bridging OH per nm²"}, {"series": "on hydroxylated MgO(111), with 13.1 bridging OH per nm²: first MgL₂ binds at O–H and loses L as HL; and in this step H₂O replaces the grafted group's L with OH, releasing HL", "what_changes": "the ligand L", "here": "Cp"}], "method": {"slab": "The slab was cut from the bulk crystal, with 3 layers of Mg, of which the lowest is held. Both its outer planes are of OH. The cell has r²SCAN+rVV10's own lattice constants. For this record DFT relaxed all but the 36 held atoms of the slab's 118 (Mg₃₇C₅H₂₈O₄₈), in a periodic cell of 10.28 by 10.28 Å at 120° (0.91 nm²) that is 27.5 Å high.", "dft": "Plane-wave PAW DFT in our DFT code, with a cutoff of 540 eV (around which the plane waves fade out), the Γ point alone, Gaussian smearing of 0.01 eV and a dipole correction. Each gas is one molecule in a box, at the same cutoff. Structures were converged on r²SCAN+rVV10's own forces, to 0.03 eV/Å unless a doubt says otherwise, by our optimiser, in which a learned potential only chooses the next point. Each energy is then a single point with a search for lower electronic states, magnetic ones included. The values in HSE06-D3(BJ), rev-vdW-DF2, RPBE and ωB97M-V are such single points on r²SCAN+rVV10's structures, and not those methods' own minima or saddles. RPBE has no dispersion term, so can put a state that dispersion binds, as it does a large adsorbed molecule, far too high.", "search": "Paths were searched with the potential PET-MAD (PET-MAD-S 1.6, learned from r²SCAN without spin), with D3(BJ) added. From 7 choices of reacting atoms it relaxed 195 poses with the bonds half made, tried to climb from 22 of them to saddles, and drove the bonds from 20 other starts, and found 19 paths, repeats included. The choices were of these sorts: at the grafted Mg, with the molecule's hydrogen going straight to the C₅H₅; at the grafted Mg, with the molecule's proton passed on by an OH bonded to three Mg; at the grafted Mg, with the molecule's proton passed on by an OH bonded to four Mg. A second learned potential made 147 further searches for saddles and relaxed 200 poses of the adsorbed gas. 8 of the lowest paths were then tried in DFT. The record gives one that runs downhill from the gas if there is one, and otherwise the lowest, preferring those without side reactions. Each saddle has a negative curvature in DFT, and was followed down on both sides. A lower path, or another reaction altogether, may exist. Any barrier between the gas and the path's start wasn't searched for in DFT.", "zero_point_terms": "They are harmonic, from the vibrations of 14 atoms at and around the reacting bonds, with all the others held. Each is for r²SCAN+rVV10's own states, and needn't suit a method whose value is between others.", "warnings": "The optimiser's points go through the program's interface for dynamics, which can warn of a trajectory's energy whenever the search jumps to an unrelated structure. A real change of electronic state at a given structure shows against its single point, and is then listed as a doubt."}, "known_errors": ["This sort of step missed our check against measurements. Against 4 measured apparent activation energies, of silanes with silica's OH and of water with Al–CH₃, with zero-point terms added, r²SCAN+rVV10 was off by 0.27 eV on average (31% of their mean size), and too low in 2. On the same structures the error was 0.26 eV (30%) in HSE06-D3(BJ), 0.28 eV (33%) in rev-vdW-DF2, 0.48 eV (56%) in RPBE. Of 5 differences over 0.3 eV between those cases, r²SCAN+rVV10 had the right sign in 3, and was off by 0.45 eV (55%) on average. One reference was measured in supercritical CO₂, and one is our slope through two measured rates. No barrier of a metal precursor, or on a nitride, was checked. As a rough test of energies, one molecule's ligand exchanges in r²SCAN+rVV10 released this share of a whole cycle's measured heat, which includes the film's condensation: 72% for Al₂O₃.", "In 97 random steps of this kind, searched with one potential, a second search with twice the tries found a path more than 0.1 eV lower, or one with no barrier, in 16, where barriers averaged 0.9 eV. Three slower ones hadn't ended, and neither search can find a mechanism that wasn't among its routes.", "On our structures, mostly of non-metals, VASP's single points repeated 133 of r²SCAN+rVV10's barriers to 0.008 eV on average (1% of their mean size), and 159 reaction energies to 0.012 eV (1%). A finer k-mesh moved such values by under 0.01 eV on average (under 1%), and by 0.17 eV at most.", "Energies are electronic ones, extrapolated to no smearing, with no zero-point, thermal or entropy terms and no spin–orbit coupling. They hold for this slab and coverage, and the slab's size wasn't varied for this case."], "reacting_bonds": {"site_and_mechanism": "at the grafted Mg, with the molecule's hydrogen going straight to the C₅H₅", "bonds_to_form": ["H120–C109", "Mg108–O119"], "bonds_to_break": ["O119–H120"], "bonds_free_to_break_or_stay": ["Mg108–C109", "Mg108–C110", "Mg108–C111", "Mg108–C112", "Mg108–C113"]}, "outcome": "One saddle was found on the path. The path's largest rise is from the adsorbed complex to the products apart.", "values": [{"quantity": "barrier", "definition": "The energy of the saddle less that of the adsorbed complex. The path itself starts 0.06 eV above the latter, and no barrier between those two was calculated.", "eV": {"r²SCAN+rVV10": 0.9, "HSE06-D3(BJ)": 0.87, "rev-vdW-DF2": 0.73, "RPBE": 0.53, "ωB97M-V": 1.05}, "agreement": "The slab's 4 methods with dispersion span 0.32 eV, or 36% of r²SCAN+rVV10's value.", "zero_point_term_to_add_eV": {"r²SCAN+rVV10": -0.16}}, {"quantity": "saddle's energy from the gas", "definition": "The energy of the saddle less that of the reactants apart. It's negative where the saddle lies below the gas's level.", "eV": {"r²SCAN+rVV10": 0.12, "HSE06-D3(BJ)": 0.13, "rev-vdW-DF2": 0.02, "RPBE": 0.32, "ωB97M-V": 0.35}, "agreement": "The slab's 4 methods with dispersion agree on the sign, and span 0.33 eV, or 275% of r²SCAN+rVV10's value. RPBE, without dispersion, has the same sign as r²SCAN+rVV10.", "zero_point_term_to_add_eV": {"r²SCAN+rVV10": -0.06}}, {"quantity": "reverse barrier", "definition": "The energy of the saddle less that of the path's end.", "eV": {"r²SCAN+rVV10": 0.34, "HSE06-D3(BJ)": 0.39, "rev-vdW-DF2": 0.36, "RPBE": 0.4, "ωB97M-V": 0.58}, "agreement": "The slab's 4 methods with dispersion span 0.24 eV, or 71% of r²SCAN+rVV10's value.", "zero_point_term_to_add_eV": {"r²SCAN+rVV10": -0.12}}, {"quantity": "largest rise", "definition": "Each method's own largest rise from one state to a later one, between the reactants and the products, among the states that it calculated. In r²SCAN+rVV10 it's from the adsorbed complex to the products apart.", "eV": {"r²SCAN+rVV10": 1.15, "HSE06-D3(BJ)": 1.19, "rev-vdW-DF2": 0.92, "RPBE": 0.53, "ωB97M-V": 1.05}, "agreement": "The slab's 4 methods with dispersion span 0.27 eV, or 23% of r²SCAN+rVV10's value.", "zero_point_term_to_add_eV": {"r²SCAN+rVV10": -0.07}}, {"quantity": "adsorption energy", "definition": "The energy of the adsorbed complex less that of the reactants apart. It's negative where the gas binds, before it reacts. Only places near the reacting sites were searched.", "eV": {"r²SCAN+rVV10": -0.78, "HSE06-D3(BJ)": -0.74, "rev-vdW-DF2": -0.7, "RPBE": -0.21, "ωB97M-V": -0.7}, "agreement": "The slab's 4 methods with dispersion agree on the sign, and span 0.08 eV, or 10% of r²SCAN+rVV10's value. RPBE, without dispersion, has the same sign as r²SCAN+rVV10.", "zero_point_term_to_add_eV": {"r²SCAN+rVV10": 0.09}}, {"quantity": "reaction energy", "definition": "The energy of the products apart less that of the reactants apart. It's negative where the step releases energy. The surface after was relaxed from this path's end, and may not be in its lowest form.", "eV": {"r²SCAN+rVV10": 0.37, "HSE06-D3(BJ)": 0.45, "rev-vdW-DF2": 0.22, "RPBE": -0.08, "ωB97M-V": 0.34}, "agreement": "The slab's 4 methods with dispersion agree on the sign, and span 0.23 eV, or 62% of r²SCAN+rVV10's value. RPBE, without dispersion, has the opposite sign to r²SCAN+rVV10.", "zero_point_term_to_add_eV": {"r²SCAN+rVV10": 0.02}}, {"quantity": "reaction energy before anything leaves", "definition": "The energy of the path's end less that of the reactants apart.", "eV": {"r²SCAN+rVV10": -0.22, "HSE06-D3(BJ)": -0.25, "rev-vdW-DF2": -0.33, "RPBE": -0.08, "ωB97M-V": -0.23}, "agreement": "The slab's 4 methods with dispersion agree on the sign, and span 0.11 eV, or 50% of r²SCAN+rVV10's value. RPBE, without dispersion, has the same sign as r²SCAN+rVV10.", "zero_point_term_to_add_eV": {"r²SCAN+rVV10": 0.05}}, {"quantity": "desorption energy of what leaves", "definition": "The energy of the products apart less that of the path's end. It includes the surface's relaxation afterwards, and no barrier to it was searched for.", "eV": {"r²SCAN+rVV10": 0.59, "HSE06-D3(BJ)": 0.71, "rev-vdW-DF2": 0.55, "RPBE": 0.0, "ωB97M-V": 0.57}, "agreement": "The slab's 4 methods with dispersion agree on the sign, and span 0.16 eV, or 27% of r²SCAN+rVV10's value.", "zero_point_term_to_add_eV": {"r²SCAN+rVV10": -0.03}}], "rate_constants": {"about": "log₁₀ of rates in s⁻¹ over one saddle at one site, by harmonic transition-state theory. Each takes its method's energies, and r²SCAN+rVV10's quantum vibrations of the atoms that the zero-point terms cover, with those under 50 cm⁻¹ raised to that. The spread is that of the methods with dispersion. It isn't the whole error, since tunnelling, other paths, anharmonic motion and the other atoms' entropy are left out. None is given where a barrier is too low for the theory, or from a molecule that the method binds by under 3kT. They haven't been checked against measurements, and aren't rates of growth or etching.", "tables": [{"of": "From the gas over the saddle. It's for a free site and an ideal gas at 1 Torr, and holds while adsorbed molecules mostly desorb again. None is given where they would mostly fill the site. The products lie above this saddle, so the whole step can be far slower.", "rates": [{"celsius": 100, "log10_per_second": {"r²SCAN+rVV10": 2.1, "HSE06-D3(BJ)": 1.9, "rev-vdW-DF2": 3.3, "RPBE": -0.7, "ωB97M-V": -1.1}, "spread_in_decades": 4.4}, {"celsius": 200, "log10_per_second": {"r²SCAN+rVV10": 2.2, "HSE06-D3(BJ)": 2.1, "rev-vdW-DF2": 3.2, "RPBE": 0.1, "ωB97M-V": -0.3}, "spread_in_decades": 3.5}, {"celsius": 300, "log10_per_second": {"r²SCAN+rVV10": 2.3, "HSE06-D3(BJ)": 2.2, "rev-vdW-DF2": 3.2, "RPBE": 0.6, "ωB97M-V": 0.3}, "spread_in_decades": 2.9}, {"celsius": 400, "log10_per_second": {"r²SCAN+rVV10": 2.4, "HSE06-D3(BJ)": 2.3, "rev-vdW-DF2": 3.1, "RPBE": 0.9, "ωB97M-V": 0.7}, "spread_in_decades": 2.4}]}, {"of": "From the adsorbed complex over the saddle. The molecule can desorb instead, so this doesn't rank gases by how readily they react. The products lie above this saddle, so the whole step can be far slower.", "rates": [{"celsius": 100, "log10_per_second": {"r²SCAN+rVV10": 3.2, "HSE06-D3(BJ)": 3.6, "rev-vdW-DF2": 5.6, "RPBE": 8.3, "ωB97M-V": 1.2}, "spread_in_decades": 4.4}, {"celsius": 200, "log10_per_second": {"r²SCAN+rVV10": 5.5, "HSE06-D3(BJ)": 5.7, "rev-vdW-DF2": 7.3, "RPBE": null, "ωB97M-V": 3.9}, "spread_in_decades": 3.4}, {"celsius": 300, "log10_per_second": {"r²SCAN+rVV10": 6.9, "HSE06-D3(BJ)": 7.1, "rev-vdW-DF2": 8.4, "RPBE": null, "ωB97M-V": 5.6}, "spread_in_decades": 2.8}, {"celsius": 400, "log10_per_second": {"r²SCAN+rVV10": 7.9, "HSE06-D3(BJ)": 8.1, "rev-vdW-DF2": 9.2, "RPBE": null, "ωB97M-V": 6.8}, "spread_in_decades": 2.4}]}, {"of": "Backwards from the path's end over the saddle. The molecule can desorb instead, so this doesn't rank gases by how readily they react.", "rates": [{"celsius": 100, "log10_per_second": {"r²SCAN+rVV10": 9.4, "HSE06-D3(BJ)": 8.7, "rev-vdW-DF2": 9.2, "RPBE": null, "ωB97M-V": 6.1}, "spread_in_decades": 3.3}, {"celsius": 200, "log10_per_second": {"r²SCAN+rVV10": 10.1, "HSE06-D3(BJ)": 9.5, "rev-vdW-DF2": 9.9, "RPBE": null, "ωB97M-V": 7.5}, "spread_in_decades": 2.6}, {"celsius": 300, "log10_per_second": {"r²SCAN+rVV10": 10.5, "HSE06-D3(BJ)": 10.1, "rev-vdW-DF2": 10.3, "RPBE": null, "ωB97M-V": 8.3}, "spread_in_decades": 2.2}, {"celsius": 400, "log10_per_second": {"r²SCAN+rVV10": 10.8, "HSE06-D3(BJ)": 10.4, "rev-vdW-DF2": 10.7, "RPBE": null, "ωB97M-V": 9.0}, "spread_in_decades": 1.8}]}]}, "notes": ["Where two minima follow each other on the path, the saddle between them wasn't located. They can differ in conformation or in bonding.", "A separate search over sites and conformers found no product of this equation alone that lies more than 0.05 eV below this path's.", "The first path began above the adsorbed complex, and had its top at +0.24 eV from the reactants apart in r²SCAN+rVV10. So the potential also drove the step's bonds from that complex, and DFT tried the lowest of those paths. This record gives the second path. The first's last energy is +0.37 eV."], "states": {"about": "All of these are r²SCAN+rVV10's, unless a key names another method. An atom's number is its place in the cell, and a bonded neighbour is any atom within about 1.3 times the sum of the covalent radii, which at a saddle can be a mere contact. Energies count from the surface before the step, with any arriving gas far away. An imaginary wavenumber is from DFT's curvature along a direction that the optimiser's model gave, so its size is a lower limit. Stiff vibrations are the harmonic ones above 1300 cm⁻¹, of the atoms around the reacting bonds alone. A slab's gap and edges are those of the whole thin slab at its k-points, surface states and underside included, so they aren't the material's own. Where a molecule has no bound empty level, its LUMO is a state of its box. The dipole is the whole cell's, and is positive where its positive end is on top.", "in_order": [{"state": "the surface before the step", "is": "a minimum", "lengths_Å": {"Mg108–C109": 2.42, "Mg108–C110": 2.47, "Mg108–C111": 2.47, "Mg108–C112": 2.42, "Mg108–C113": 2.39}, "bonded_neighbours_Å": {"Mg108": "O91 1.89, O90 2.08, O88 2.08, C113 2.39, C112 2.42, C109 2.42, C111 2.47, C110 2.47", "C109": "H114 1.08, C113 1.41, C110 1.42, Mg108 2.42", "C110": "H115 1.08, C111 1.41, C109 1.42, Mg108 2.47", "C111": "H116 1.08, C110 1.41, C112 1.42, Mg108 2.47", "C112": "H117 1.08, C113 1.41, C111 1.42, Mg108 2.42", "C113": "H118 1.08, C109 1.41, C112 1.41, Mg108 2.39"}, "bader_charges_e": {"Mg108": 1.74, "C109": -0.18, "C110": -0.17, "C111": -0.17, "C112": -0.18, "C113": -0.17}, "gap_eV": {"r²SCAN+rVV10": 3.07, "HSE06-D3(BJ)": 3.49}, "band_edges_from_the_vacuum_eV": {"r²SCAN+rVV10": {"highest_filled": -5.36, "lowest_empty": -2.29}, "HSE06-D3(BJ)": {"highest_filled": -5.91, "lowest_empty": -2.41}}, "dipole_e_Å": -0.88}, {"state": "the arriving gas", "is": "a molecule of H₂O", "lengths_Å": {"O119–H120": 0.96}, "stiff_vibrations_per_cm": [1642, 3811, 3913], "bonded_neighbours_Å": {"O119": "H120 0.96, H121 0.96", "H120": "O119 0.96"}, "bader_charges_e": {"O119": -1.13, "H120": 0.57}, "homo_lumo_gap_eV": {"r²SCAN+rVV10": 7.22, "HSE06-D3(BJ)": 7.97}}, {"state": "the adsorbed complex", "is": "a minimum off the path, the lowest that was found with the gas whole, which may lie at another site", "energy_eV": -0.78, "lengths_Å": {"O119–H120": 1.02, "H120–O91": 1.63, "H120–Mg80": 2.54}, "bonded_neighbours_Å": {"Mg80": "O92 2.02, O95 2.02, O91 2.08, O71 2.11, O68 2.11, O63 2.19", "O91": "Mg108 1.93, Mg79 2.03, Mg77 2.03, Mg80 2.08", "O119": "H121 0.96, H120 1.02", "H120": "O119 1.02"}, "bader_charges_e": {"Mg80": 1.75, "O91": -1.66, "O119": -1.25, "H120": 0.62, "sum over the atoms from the gas": -0.06}, "gap_eV": {"r²SCAN+rVV10": 3.26, "HSE06-D3(BJ)": 3.6}, "dipole_e_Å": -0.91}, {"state": "the path's start", "is": "a minimum", "energy_eV": -0.73, "lengths_Å": {"H120–C109": 2.74, "Mg108–O119": 3.11, "O119–H120": 0.96, "Mg108–C109": 2.35, "Mg108–C110": 2.39, "Mg108–C111": 2.6, "Mg108–C112": 2.68, "Mg108–C113": 2.52}}, {"state": "intermediate 1", "is": "a minimum", "energy_eV": -0.46, "lengths_Å": {"H120–C109": 2.21, "Mg108–O119": 2.15, "O119–H120": 0.97, "Mg108–C109": 3.34, "Mg108–C110": 3.08, "Mg108–C111": 2.44, "Mg108–C112": 2.34, "Mg108–C113": 2.95}}, {"state": "the saddle", "is": "a saddle", "energy_eV": 0.12, "lengths_Å": {"H120–C109": 1.41, "Mg108–O119": 1.92, "O119–H120": 1.22, "Mg108–C109": 4.01, "Mg108–C110": 4.28, "Mg108–C111": 4.62, "Mg108–C112": 4.65, "Mg108–C113": 4.32}, "angles_deg": {"O119–H120–C109": 176, "Mg108–C109–H120": 22, "H120–O119–Mg108": 120, "C109–Mg108–O119": 33, "C110–Mg108–O119": 47, "C111–Mg108–O119": 62, "C112–Mg108–O119": 63, "C113–Mg108–O119": 48}, "imaginary_wavenumber_per_cm": 794, "bonded_neighbours_Å": {"Mg108": "O91 1.86, O119 1.92, O88 2.02, O90 2.02", "C109": "H114 1.09, C110 1.44, C113 1.44", "C110": "H115 1.08, C111 1.38, C109 1.44", "C111": "H116 1.08, C110 1.38, C112 1.43", "C112": "H117 1.08, C113 1.38, C111 1.43", "C113": "H118 1.08, C112 1.38, C109 1.44", "O119": "H121 0.96, H120 1.22, Mg108 1.92", "H120": "O119 1.22"}, "bader_charges_e": {"Mg108": 1.74, "C109": -0.2, "C110": -0.07, "C111": -0.1, "C112": -0.12, "C113": -0.09, "O119": -1.31, "H120": 0.47}, "gap_eV": {"r²SCAN+rVV10": 2.62, "HSE06-D3(BJ)": 2.92}, "dipole_e_Å": -0.91}, {"state": "the path's end", "is": "a minimum", "energy_eV": -0.22, "lengths_Å": {"H120–C109": 1.11, "Mg108–O119": 1.86, "O119–H120": 2.09, "Mg108–C109": 4.45, "Mg108–C110": 4.96, "Mg108–C111": 5.1, "Mg108–C112": 5.06, "Mg108–C113": 5.29}, "bonded_neighbours_Å": {"Mg108": "O119 1.86, O91 1.88, O88 2.05, O90 2.05", "C109": "H114 1.10, H120 1.11, C110 1.49, C113 1.49", "C110": "H115 1.08, C111 1.35, C109 1.49", "C111": "H116 1.08, C110 1.35, C112 1.46", "C112": "H117 1.08, C113 1.35, C111 1.46", "C113": "H118 1.08, C112 1.35, C109 1.49", "O119": "H121 0.95, Mg108 1.86", "H120": "C109 1.11"}, "bader_charges_e": {"Mg108": 1.74, "C109": -0.03, "C110": -0.06, "C111": -0.06, "C112": -0.06, "C113": -0.06, "O119": -1.41, "H120": 0.14}, "gap_eV": {"r²SCAN+rVV10": 3.24, "HSE06-D3(BJ)": 3.85}, "dipole_e_Å": -0.62}, {"state": "the surface after the step", "is": "a minimum", "lengths_Å": {"Mg108–O119": 1.84}, "stiff_vibrations_per_cm": [3963], "bonded_neighbours_Å": {"Mg108": "O119 1.84, O91 1.88, O88 2.05, O90 2.06", "O119": "H121 0.95, Mg108 1.84"}, "bader_charges_e": {"Mg108": 1.74, "O119": -1.44}, "gap_eV": {"r²SCAN+rVV10": 3.23, "HSE06-D3(BJ)": 3.85}, "band_edges_from_the_vacuum_eV": {"r²SCAN+rVV10": {"highest_filled": -5.11, "lowest_empty": -1.87}, "HSE06-D3(BJ)": {"highest_filled": -5.83, "lowest_empty": -1.98}}, "dipole_e_Å": -0.67}, {"state": "the leaving gas", "is": "a molecule of C₅H₆", "lengths_Å": {"H120–C109": 1.1}, "bonded_neighbours_Å": {"C109": "H120 1.10, H114 1.10, C113 1.50, C110 1.50", "C110": "H115 1.08, C111 1.35, C109 1.50", "C111": "H116 1.08, C110 1.35, C112 1.46", "C112": "H117 1.08, C113 1.35, C111 1.46", "C113": "H118 1.08, C112 1.35, C109 1.50", "H120": "C109 1.10"}, "bader_charges_e": {"C109": 0.02, "C110": -0.05, "C111": -0.04, "C112": -0.04, "C113": -0.05, "H120": 0.03}, "homo_lumo_gap_eV": {"r²SCAN+rVV10": 4.15, "HSE06-D3(BJ)": 5.0}}]}, "structures": {"about": "Positions in Å of the reacting groups and the atoms that hold them, with the vacuum along +z. The slab is periodic in its plane, so two bonded atoms may be printed a cell apart. The minima and saddles are r²SCAN+rVV10's.", "the path's start": "Mg108 2.64 4.47 15.22; C109 2.02 4.59 17.48; C110 3.44 4.49 17.47; C111 3.78 3.16 17.15; C112 2.58 2.44 16.96; C113 1.50 3.32 17.15; H114 1.44 5.47 17.74; H115 4.14 5.27 17.73; H116 4.78 2.76 17.08; H117 2.51 1.38 16.72; H118 0.45 3.06 17.11; O119 2.80 7.45 16.08; H120 3.11 7.04 16.89; H121 3.10 6.84 15.32", "the saddle": "Mg108 2.64 4.59 15.14; C109 3.81 2.33 18.23; C110 5.17 2.77 18.07; C111 5.81 1.93 17.19; C112 4.90 0.89 16.82; C113 3.70 1.11 17.47; H114 3.26 2.47 19.16; H115 5.60 3.64 18.55; H116 6.84 2.02 16.85; H117 5.13 0.06 16.16; H118 2.83 0.47 17.43; O119 2.42 4.18 17.00; H120 3.08 3.31 17.53; H121 2.14 4.77 17.71", "the path's end": "Mg108 2.65 4.58 15.17; C109 4.03 1.26 17.79; C110 5.48 1.23 17.47; C111 5.81 0.00 17.01; C112 4.61 -0.84 17.00; C113 3.56 -0.11 17.45; H114 3.87 1.48 18.86; H115 6.16 2.06 17.61; H116 6.80 -0.34 16.71; H117 4.59 -1.88 16.69; H118 2.55 -0.46 17.57; O119 2.49 3.89 16.88; H120 3.48 2.08 17.29; H121 2.37 4.25 17.76"}, "run_times": ["search for the lowest product with the learned potential PET-MAD and D3(BJ), 2 runs (121 to 129 atoms): 306 to 427 s each on 16 vCPUs (AMD EPYC).", "first guesses at the step's saddles with the learned potential PET-MAD and D3(BJ), 2 runs (121 to 129 atoms): 506 to 641 s each on 16 vCPUs (AMD EPYC).", "relaxations with a learned potential, and not DFT, 3 runs (110 to 121 atoms): 39 to 59 s each on one shared H100.", "checks of the proposed structures with the learned potential PET-MAD and D3(BJ), 3 runs (121 to 129 atoms): 40 to 2,423 s each on 8 vCPUs (AMD EPYC, Intel Xeon).", "r²SCAN+rVV10 relaxation in our DFT code, with the learned potential PET-MAD choosing the steps, 17 runs (108 to 121 atoms): 24 to 122 s each on 16 vCPUs (AMD EPYC, AMD EPYC 9755, Intel Xeon).", "r²SCAN+rVV10 single point in our DFT code, with a search for lower electronic states, 28 runs (108 to 121 atoms): 27 to 118 s each on 16 vCPUs (AMD EPYC, AMD EPYC 9755, Intel Xeon).", "r²SCAN+rVV10 relaxation of a molecule in our DFT code, with the learned potential PET-MAD choosing the steps, 6 runs (3 to 21 atoms): 12 to 37 s each on 8 vCPUs (AMD EPYC).", "r²SCAN+rVV10 single point of a molecule in our DFT code, with a search for lower electronic states, 6 runs (3 to 21 atoms): 15 to 73 s each on 8 vCPUs (AMD EPYC, AMD EPYC 9755, Intel Xeon).", "relaxations with the learned potential PET-MAD and D3(BJ), 2 runs (110 to 118 atoms): 53 to 186 s each on 16 vCPUs (AMD EPYC, Intel Xeon).", "search for the step's paths with the learned potential PET-MAD and D3(BJ) (121 atoms): 5,754 s on 16 vCPUs (AMD EPYC).", "searches for saddles and their ends with a learned potential, and not DFT, 3 runs (121 atoms): 19 to 648 s each on one shared H100.", "turning groups about their bonds, with no energies: 2 s on 4 vCPUs (Intel Xeon).", "r²SCAN+rVV10 search for saddles and their ends in our DFT code, with the learned potential PET-MAD choosing the steps, 6 runs (121 atoms): 284 to 1,906 s each on 16 vCPUs (AMD EPYC, AMD EPYC 9755, Intel Xeon).", "rev-vdW-DF2 single point of a molecule in our DFT code, with a search for lower electronic states, 3 runs (3 to 11 atoms): 11 to 27 s each on 8 vCPUs (AMD EPYC, AMD EPYC 9755).", "RPBE single point of a molecule in our DFT code, with a search for lower electronic states, 3 runs (3 to 11 atoms): 6 to 16 s each on 8 vCPUs (AMD EPYC, AMD EPYC 9755, Intel Xeon).", "HSE06-D3(BJ) single point of a molecule in our DFT code, with a search for lower electronic states, 3 runs (3 to 11 atoms): 12 to 31 s each on 8 vCPUs (AMD EPYC, AMD EPYC 9755, Intel Xeon).", "ωB97M-V single point of a molecule in our DFT code, with a search for lower electronic states, 3 runs (3 to 11 atoms): 34 to 126 s each on 8 vCPUs (AMD EPYC, AMD EPYC 9755).", "rev-vdW-DF2 single point in our DFT code, with a search for lower electronic states (118 atoms): 44 s on 16 vCPUs (AMD EPYC).", "RPBE single point in our DFT code, with a search for lower electronic states (118 atoms): 27 s on 16 vCPUs (AMD EPYC).", "HSE06-D3(BJ) single point in our DFT code, with a search for lower electronic states (118 atoms): 19 s on one H200.", "ωB97M-V single point in our DFT code, with a search for lower electronic states (118 atoms): 23 s on one H200.", "rev-vdW-DF2 single points on 6 structures in our DFT code, with a search for lower electronic states (121 atoms): 258 s on 16 vCPUs (AMD EPYC).", "RPBE single points on 6 structures in our DFT code, with a search for lower electronic states (121 atoms): 140 s on 16 vCPUs (AMD EPYC).", "HSE06-D3(BJ) single points on 6 structures in our DFT code, with a search for lower electronic states (121 atoms): 92 s on one H200.", "ωB97M-V single points on 6 structures in our DFT code, with a search for lower electronic states (121 atoms): 121 s on one H200.", "r²SCAN+rVV10 force constants by finite differences in our DFT code, 10 runs (110 to 121 atoms): 103 to 730 s each on 16 vCPUs (AMD EPYC, Intel Xeon).", "r²SCAN+rVV10 force constants by finite differences in our DFT code, 3 runs (3 to 11 atoms): 35 to 385 s each on 8 vCPUs (AMD EPYC, AMD EPYC 9755).", "search for paths from the adsorbed complex with the learned potential PET-MAD and D3(BJ) (121 atoms): 3,118 s on 8 vCPUs (Intel Xeon).", "r²SCAN+rVV10 search for a saddle in our DFT code, with the learned potential PET-MAD choosing the steps, 2 runs (121 atoms): 138 to 223 s each on 16 vCPUs (AMD EPYC, Intel Xeon).", "rev-vdW-DF2 single points on 4 structures in our DFT code, with a search for lower electronic states (121 atoms): 130 s on 16 vCPUs (AMD EPYC).", "RPBE single points on 4 structures in our DFT code, with a search for lower electronic states (121 atoms): 80 s on 16 vCPUs (AMD EPYC).", "HSE06-D3(BJ) single points on 4 structures in our DFT code, with a search for lower electronic states (121 atoms): 46 s on one H100.", "ωB97M-V single points on 4 structures in our DFT code, with a search for lower electronic states (121 atoms): 74 s on one H100."]}